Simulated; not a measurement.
{"conductor": "Al2Sc (C15)", "space_group": "Fd-3m (227)", "shape": "a free-standing (100) film with both faces ending in Al", "atoms_in_the_bare_cut's_repeat": "Al6Sc2", "nominal_thickness_nm_at_r²SCAN's_lattice": 0.5, "series": ["The (100) films of Al2Sc (C15) with both faces ending in Al"], "about": "The ballistic conductance counts the channels that are open along the current, with the atoms at rest. It's the most that this perfect periodic structure could pass, with ideal contacts, and isn't a resistivity: a real line conducts far less once it's longer than a mean free path, and roughness can scatter its surface's states most.", "method": "Plane-wave PAW DFT in VASP, in r²SCAN, PBEsol and RPBE, at 450 eV, with the datasets Al and Sc_sv, about 15 Å of vacuum and no dipole correction. The structure is r²SCAN's, and in PBEsol and RPBE it's scaled evenly to that method's own bulk volume, without being relaxed again. The self-consistent run, which gives the work function, has a Gaussian smearing of 0.06 eV, and k-points that span 60 Å or more. In its fixed potential we took the bands and their slopes at 228 k-points in r²SCAN, on a mesh that is 2 times as fine near the Fermi level. Our own script then continued each level linearly across its cell of that mesh, found the chemical potential at 300 K, and averaged the number of open channels over the electrons' energies. The bulk's values are calculated likewise, along the same direction. The nominal thickness is that of a layer that holds the conductor's atoms at the bulk's mean volume for an atom. The excess energy is at 0 K, over as much of the bulk crystal as its atoms make, with the rest as Al metal. That is a lower bound, as the conductor may form a richer compound before it can stand beside that element. 1 fΩ m² is 10⁻¹⁵ Ω m², and one quantum is 77.5 µS.", "structure_found_by": "It's a flat cut through the crystal. It keeps r²SCAN's bulk lattice along its plane, in the shortest repeat. PBEsol relaxed all its atoms, both as cut and from a shaken start with no symmetry. The shaken one ended no lower, to within 5 meV, so r²SCAN then relaxed the other. Longer repeats and other packings weren't searched, so it needn't be the lowest form, and a real film might reconstruct or break up. r²SCAN's relaxation has 0.1 eV of smearing, and k-points that span 40 Å or more. With those it also tried a start with parallel moments and one with mixed signs. No moment of 0.1 μB stayed that lowers the cell by 3 meV, so the final runs start with no spin.", "tests": "Our sums gave free electrons' exact conductance within 1% in one, two and three dimensions, but they can miscount at a node or a small gap, usually upwards, unless the mesh there is very fine. Several metals' bulk conductances are within about 1% of those that a second code, our DFT code, gave by another method, and CoSi's and CuAl2's within 3%. A finer mesh moved most tested bulks' by at most about 1%. In seven films, of Cu, Ru, Mo, NiAl, MoP, CoSi and NbAs, a cutoff of 600 eV, 5 Å more vacuum, denser k-points or a finer mesh for the bands moved r²SCAN's conductance by at most 1.1%, its excess energy by 0.4% and its work function by 0.03 eV (0.7%). ", "lab_check": "The conductance hasn't been checked against measurements. The work functions missed our check, on 24 clean faces of ten elements, in films of 1.5 nm or more, against Derry, Kern and Worth's recommended values (as arXiv:1902.07811 quotes them). On average r²SCAN's were 0.28 eV (5.9%) off, PBEsol's 0.20 eV (4.2%) and RPBE's 0.41 eV (8.7%), mostly too low, where our mark was 5%. Their changes between faces were 38 to 43% off, against a mark of 35%, though about 89% had the right sign.", "results": {"r²SCAN": {"ballistic_conductance_along": {"[011]": {"in_quanta_of_2e2_over_h_per_nm_of_width": 3.24, "per_area_of_the_cross_section_per_fOhm_m2": 0.498, "the_bulk's_per_fOhm_m2": 0.544, "over_the_bulk's": 0.916, "quanta_with_the_chemical_potential_shifted_by_eV": {"-0.2": 3.71, "-0.1": 3.62, "+0.1": 2.69, "+0.2": 2.8}, "conductivity_over_the_bulk's_if_all_states_had_one_lifetime": 1.48}, "[01-1]": {"in_quanta_of_2e2_over_h_per_nm_of_width": 2.72, "per_area_of_the_cross_section_per_fOhm_m2": 0.418, "the_bulk's_per_fOhm_m2": 0.544, "over_the_bulk's": 0.769, "quanta_with_the_chemical_potential_shifted_by_eV": {"-0.2": 3.92, "-0.1": 3.44, "+0.1": 1.99, "+0.2": 2.04}, "conductivity_over_the_bulk's_if_all_states_had_one_lifetime": 0.891}}, "density_of_states_at_the_chemical_potential_per_eV_and_atom_of_the_conductor": 0.333, "the_bulk's_density_of_states": 0.564, "work_function_eV": 4.35, "excess_energy_eV_per_atom": 0.59, "excess_energy_per_nominal_surface_J_m2": 1.32}, "PBEsol": {"lengths_scaled_by": 0.9965, "ballistic_conductance_along": {"[011]": {"in_quanta_of_2e2_over_h_per_nm_of_width": 3.37, "per_area_of_the_cross_section_per_fOhm_m2": 0.521, "the_bulk's_per_fOhm_m2": 0.545, "over_the_bulk's": 0.956, "quanta_with_the_chemical_potential_shifted_by_eV": {"-0.2": 3.7, "-0.1": 3.51, "+0.1": 2.72, "+0.2": 2.73}, "conductivity_over_the_bulk's_if_all_states_had_one_lifetime": 1.55}, "[01-1]": {"in_quanta_of_2e2_over_h_per_nm_of_width": 2.88, "per_area_of_the_cross_section_per_fOhm_m2": 0.445, "the_bulk's_per_fOhm_m2": 0.545, "over_the_bulk's": 0.817, "quanta_with_the_chemical_potential_shifted_by_eV": {"-0.2": 4.1, "-0.1": 3.72, "+0.1": 2.07, "+0.2": 2.18}, "conductivity_over_the_bulk's_if_all_states_had_one_lifetime": 0.962}}, "density_of_states_at_the_chemical_potential_per_eV_and_atom_of_the_conductor": 0.398, "the_bulk's_density_of_states": 0.627, "work_function_eV": 4.33, "excess_energy_eV_per_atom": 0.619, "excess_energy_per_nominal_surface_J_m2": 1.4}, "RPBE": {"lengths_scaled_by": 1.0119, "ballistic_conductance_along": {"[011]": {"in_quanta_of_2e2_over_h_per_nm_of_width": 3.5, "per_area_of_the_cross_section_per_fOhm_m2": 0.532, "the_bulk's_per_fOhm_m2": 0.533, "over_the_bulk's": 0.998, "quanta_with_the_chemical_potential_shifted_by_eV": {"-0.2": 3.8, "-0.1": 3.68, "+0.1": 2.85, "+0.2": 2.78}, "conductivity_over_the_bulk's_if_all_states_had_one_lifetime": 1.61}, "[01-1]": {"in_quanta_of_2e2_over_h_per_nm_of_width": 2.83, "per_area_of_the_cross_section_per_fOhm_m2": 0.43, "the_bulk's_per_fOhm_m2": 0.533, "over_the_bulk's": 0.807, "quanta_with_the_chemical_potential_shifted_by_eV": {"-0.2": 4.1, "-0.1": 3.71, "+0.1": 2.04, "+0.2": 2.03}, "conductivity_over_the_bulk's_if_all_states_had_one_lifetime": 0.931}}, "density_of_states_at_the_chemical_potential_per_eV_and_atom_of_the_conductor": 0.406, "the_bulk's_density_of_states": 0.631, "work_function_eV": 4.22, "excess_energy_eV_per_atom": 0.515, "excess_energy_per_nominal_surface_J_m2": 1.13}}, "agreement_on_the_conductance_per_area": {"[011]": {"range_across_methods_as_percent_of_their_mean": 6, "it_is": "within 3% of the bulk's in at least one method"}, "[01-1]": {"range_across_methods_as_percent_of_their_mean": 6, "it_is": "below the bulk's in every method"}}, "inside_the_film": {"about": "In r²SCAN. The shares of the conductance along [011] weigh each state by its projections on the atoms' spheres, which favour d orbitals.", "layers": 5, "spacings_of_the_top_layers_in_the_bulk_and_here_A": [[0.945, 0.989], [0.945, 0.869], [0.945, 0.869]], "percent_of_the_conductance_by_layer_from_the_top": [["Al2", 15.6], ["Sc", 31.3], ["Al2", 6.2], ["Sc", 31.3], ["Al2", 15.6]]}, "structure_in_r²SCAN": {"repeat_A": [[5.3436, 0.0, 0.0], [0.0, 5.3436, 0.0]], "currents'_directions": {"[011]": [1.0, 0.0, 0.0], "[01-1]": [0.0, 1.0, 0.0]}, "atoms_A": [["Al", 6.728, 2.672, 7.542], ["Al", 9.303, 2.672, 7.542], ["Sc", 8.015, 0.0, 8.531], ["Al", 10.687, 1.336, 9.4], ["Al", 10.687, 4.008, 9.4], ["Sc", 8.015, 2.672, 10.269], ["Al", 9.303, 0.0, 11.258], ["Al", 6.728, 0.0, 11.258]]}, "run_times": ["r²SCAN relaxation of a bulk crystal, in VASP, 4 runs (1 to 6 atoms): 12 to 64 s each on 16 vCPUs (AMD EPYC, Intel Xeon).", "r²SCAN bands of a bulk crystal, in VASP (6 atoms): 195 s on 32 vCPUs (AMD EPYC).", "PBEsol relaxation of a bulk crystal, in VASP, 4 runs (1 to 6 atoms): 6 to 39 s each on 16 vCPUs (AMD EPYC, Intel Xeon).", "PBEsol bands of a bulk crystal, in VASP (6 atoms): 81 s on 32 vCPUs (AMD EPYC).", "RPBE relaxation of a bulk crystal, in VASP, 4 runs (1 to 6 atoms): 6 to 61 s each on 16 vCPUs (AMD EPYC, Intel Xeon).", "RPBE bands of a bulk crystal, in VASP (6 atoms): 93 s on 32 vCPUs (AMD EPYC).", "PBEsol relaxation of a film, in VASP, 2 runs (8 atoms): 85 to 149 s each on 16 vCPUs (AMD EPYC, Intel Xeon).", "r²SCAN relaxation of a film, in VASP (8 atoms): 225 s on 16 vCPUs (AMD EPYC).", "r²SCAN single point of a film, in VASP, 2 runs (8 atoms): 314 to 463 s each on 16 vCPUs (AMD EPYC).", "r²SCAN bands of a film, in VASP (8 atoms): 1,678 s on 16 vCPUs (Intel Xeon).", "r²SCAN single point of a bulk crystal, in VASP, 2 runs (1 to 6 atoms): 20 to 249 s each on 16 vCPUs (AMD EPYC).", "PBEsol bands of a film, in VASP (8 atoms): 922 s on 16 vCPUs (AMD EPYC).", "PBEsol single point of a bulk crystal, in VASP, 2 runs (1 to 6 atoms): 5 to 67 s each on 16 vCPUs (AMD EPYC).", "RPBE bands of a film, in VASP (8 atoms): 883 s on 16 vCPUs (AMD EPYC).", "RPBE single point of a bulk crystal, in VASP, 2 runs (1 to 6 atoms): 37 to 66 s each on 16 vCPUs (AMD EPYC)."]}